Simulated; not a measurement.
{"property": "binding of a point defect to a dislocation", "host": "GaSb", "host_structure": "zinc-blende", "dislocation": "90° Shockley partial", "burgers_vector": "1/6⟨112⟩, 2.50 Å long", "line": "⟨110⟩", "glide_plane": "{111}", "core": "Sb core", "form": "glide set, with the double-period reconstruction", "defect": "Ti in place of Ga", "series": ["Substitutes for Ga, and its vacancy, at the 90° Shockley partial (Sb core; double period) in GaSb, by defect", "Ti in place of Ga at the dislocations of GaSb, by dislocation"], "definition": "The defect's energy in the perfect crystal less that at its best place found at the core, each over the same cell without it, so that a positive value means attraction. The defect is defined by the atoms added and removed, and may take any shape. The main value has the Fermi level at the middle of each method's own gap, and on each side the charge that HSE06 makes stable there, among those found. The cores' own bands keep their filling.", "cell": "A periodic cell of 576 atoms, 17.3 Å long along the line, has two straight dislocations of opposite sign, joined by a ribbon of intrinsic stacking fault. Each lies 21 Å from the nearest other, and the cell was strained to cancel its mean stress, except along the line. The two cores are chemically unlike, and can carry opposite charges, which shifts each one's electrostatic potential. One dislocation takes the defect.", "method": "Plane-wave PAW DFT in our DFT code, at 0 K, with no vibrations or spin–orbit coupling. Every run has a cutoff of 330 eV (the middle of its fade, and below the program's default for many elements), with our DFT code's larger frozen core for Sb, and Gaussian smearing of 0.01 eV. r²SCAN relaxed the structures, at its own lattice. The values in HSE06 and a dielectric-dependent r²SCAN hybrid (6.4% exact exchange, which is 1/ε∞ in r²SCAN) are single points on those. Each supercell's energy follows our DFT code's search for lower electronic states, magnetic ones included. The exceptions are these runs, which lacked the memory for it, and began from r²SCAN's moments, or had no spin where it had none: HSE06 at the core, at the charge −3; HSE06 in the perfect crystal, at the charge +1 and 0. Of those, each open shell was also run with its total moment 2 μB higher, and where possible lower, and takes the lowest energy. The reference is a perfect supercell of 576 atoms with the same length along the line. Forces are under 0.02 eV/Å, at the k-point (¼, ¼, ¼). Charged cells have Kumagai and Oba's correction, with r²SCAN's static permittivity (a mean of 16.8), and the two cells are aligned by the potential at the atoms farthest from the cores. A charge counts only where our own test finds its carriers bound to the defect, and not spread through the cell or along a core. A carrier that only a hybrid's own relaxation would trap is missed.", "search": "At the core the learned potential PET-MAD made 65 relaxations, from unlike sites and from random leaps. At each charge of the main search another learned potential relaxed 45 starts. DFT relaxed 21 structures: the lowest of those and some sites picked for their strain or bonding, and at other charges its own lowest and some with a bond opened. The perfect crystal was searched likewise, with 6 in DFT.", "known_errors": "This kind of calculation missed its small check against measurements. In Si, r²SCAN binds neutral O 44% and neutral B 90% more strongly than measured, and neutral Au 53% more weakly, though measurements average over sites. A weaker check of sites, mostly against images of nitride alloys, passed with 9 of 10: in eight cases in GaN, AlN and diamond (four from one experiment) r²SCAN puts the solute on the observed side of the core, as its size alone would, and in GaN it picks the dislocation that gathers more Al, but not the one that gathers more Mg. Binding energies in other hosts, and the charge levels, are unchecked. In 15 repeats, a cell with 1.8 times the atoms changed r²SCAN's binding by 0.025 eV (3%) on average, and by up to 0.08 eV (20%) for a charged dopant in GaAs. In 5, a longer line changed it by 0.016 eV (1%) on average. In 29 random cases, two searches from different seeds, one twice as wide and neither with exchanges of atoms, gave main values within 0.05 eV in 25. For a vacancy and an interstitial in SiC they differed by 0.6 and 0.7 eV (19 and 66%). In 6 cases the energy at some charge differed by over 0.1 eV, so the other charges and the levels are less sure. On 67 bindings in 14 semiconductors, r²SCAN in VASP differed by 0.024 eV (2%) on average, and at most by 0.18 eV (43%), for Cu in InP. That leaves out five in which VASP ended in another spin state, and those in which it gave no value. In 58 tests of r²SCAN, PBEsol and RPBE on small cells, these settings gave forces within 0.5% of those at 600 eV with the default cores.", "doubts": ["A charged defect's binding here includes the electrostatic potential of a charged line, which depends on the distance to the other core, and in a real crystal on its screening.", "Some of these results are doubtful; see the notes after them."], "charge": {"at_the_core": -2, "in_the_perfect_crystal": 0}, "binding_energy_eV": {"r²SCAN": 1.24, "HSE06": 1.18, "dielectric-dependent r²SCAN hybrid": 1.23}, "agreement": "All find attraction. They span 0.06 eV, or 5% of their mean size.", "by_charge": {"+1": {"r²SCAN at the core": "leaves holes in a band", "r²SCAN in the perfect crystal": "4 Sb at 2.69 Å, 0.0 μB"}, "0": {"r²SCAN at the core": "4 Sb at 2.72–2.75 Å, 1.0 μB, and metastable, as freeing carriers to a band gains 0.39 eV", "r²SCAN in the perfect crystal": "4 Sb at 2.72 Å, 1.0 μB"}, "−1": {"r²SCAN at the core": "5 Sb at 2.60–3.01 Å, 0.0 μB", "r²SCAN in the perfect crystal": "4 Sb at 2.73 Å, 2.0 μB", "binding_eV": {"r²SCAN": 1.17, "HSE06": 0.9}}, "−2": {"r²SCAN at the core": "5 Sb at 2.75–3.07 Å, 1.0 μB", "r²SCAN in the perfect crystal": "not calculated"}, "−3": {"r²SCAN at the core": "5 Sb at 2.71–3.03 Å, 2.0 μB, but not stable while the clean core is neutral, so the core itself may hold these carriers", "r²SCAN in the perfect crystal": "not calculated"}}, "charge_levels": {"about": "Transitions between the charges that count, in eV above the perfect crystal's valence edge, so with no shallow, hydrogen-like ones. HSE06 has only the charges that r²SCAN makes stable, or nearly so, in or near its gap, at the core or in the crystal. The core's are given only within the window in which the clean core stays neutral, as judged by the clean array's bands and by opening a bond to trap two carriers. Here it's narrowed by a deeper trap, which separate runs found by relaxing a guest's charged form without the guest.", "r²SCAN": {"crystal's_gap": 0.42, "in_the_perfect_crystal": {"0/−1": 0.39}, "window": [0.07, 0.2], "at_the_core": "none found", "binding_eV_with_the_Fermi_level_at_the_window's_ends": [0.97, 1.23]}, "HSE06": {"crystal's_gap": 0.78, "in_the_perfect_crystal": {"0/−1": 0.5}, "window": [0.1, 0.42], "at_the_core": "none found", "binding_eV_with_the_Fermi_level_at_the_window's_ends": [0.61, 1.25]}}, "by_place": {"about": "r²SCAN's binding at each unlike place that it relaxed, with the charge 0 there and in the perfect crystal. It leaves out 2 where the defect didn't hold that charge or the other dislocation changed, which may be lower.", "columns": ["x from the core's middle (Å)", "y", "the clean site's volume (% over the crystal's)", "nearest atoms", "binding (eV)"], "rows": [[-0.4, 0.3, 2.0, "4 Sb at 2.72–2.75 Å", 0.44], [1.5, 0.6, 2.3, "4 Sb at 2.71–2.82 Å", 0.4], [2.7, 3.6, 6.3, "4 Sb at 2.74–2.80 Å", 0.3], [11.6, 10.9, 0.1, "4 Sb at 2.72 Å", 0.0, "between the dislocations"], [-2.2, -7.1, -3.6, "4 Sb at 2.68–2.69 Å", -0.09]]}, "structures_in_r²SCAN": {"about": "Of the main states. Atoms are given in Å from the guest, with z along the line, and at the core y normal to {111}. The crystal's nearest neighbours are 2.66 Å apart. A Löwdin charge depends on its basis, and suits only a comparison of the two places.", "clean_core": {"period_ang": 8.67, "in_8.67_ang_of_line": {"rings_of_3_4_5_or_7_atoms": {"5": 4, "7": 8}, "atoms_without_their_four_usual_neighbours": {"Sb bonded to 3 Ga and 1 Sb": 4}}, "shortest_and_longest_bonds_ang": {"Ga–Sb": [2.6, 2.78], "Sb–Sb": [2.91, 2.91]}, "least_and_greatest_bond_angle_deg": [95, 134]}, "at_the_core": {"ang_from_the_core's_middle": 3.7, "side": "level with its middle", "clean_site's_Voronoi_volume_percent_over_the_crystal's": -2.4, "clean_site's_neighbours": {"Sb": 4}, "electron's_potential_energy_at_the_clean_site_over_the_far_atoms'_eV": -0.14, "nearest_atoms": "5 Sb at 2.75–3.07 Å", "ang_off_its_site": 1.09, "host_atoms_that_moved_over_0.3_bonds": 3, "Lowdin_charge_e": 0.78, "moment_added_to_the_cell_muB": 1.0, "guest's_Hirshfeld_moment_muB": 0.98, "charge_correction_eV": 0.13, "atoms": ["Ti 0.00 0.00 0.00", "Sb -0.39 -0.85 -2.59", "Sb -0.38 -0.87 2.59", "Sb 0.33 2.77 0.00", "Sb -2.83 -0.73 0.05", "Sb 3.00 -0.65 0.00", "Ga 0.14 -3.44 -2.24", "Ga 0.16 -3.45 2.26", "Ga -1.02 3.64 -2.17", "Ga -0.98 3.67 2.17", "Sb 1.33 -4.23 0.00", "Ga 1.12 0.30 4.39", "Ga -4.20 0.19 -2.00", "Ga -4.17 0.23 2.11", "Ga 0.84 0.24 -4.62", "Ga -3.33 -3.35 0.05", "Ga 2.87 3.77 -0.01"]}, "in_the_perfect_crystal": {"nearest_atoms": "4 Sb at 2.72 Å", "ang_off_its_site": 0.0, "host_atoms_that_moved_over_0.3_bonds": 0, "Lowdin_charge_e": 0.83, "moment_added_to_the_cell_muB": 1.0, "guest's_Hirshfeld_moment_muB": 0.98, "relaxation_volume_from_the_cell's_pressure_ang3": 7.5, "atoms": ["Ti 0.00 0.00 0.00", "Sb -0.02 2.72 0.00", "Sb 1.29 -0.92 -2.21", "Sb 1.29 -0.92 2.21", "Sb -2.57 -0.89 0.00", "Ga 0.00 0.00 4.35", "Ga 2.51 3.55 0.00", "Ga 0.00 0.00 -4.35", "Ga -2.51 -3.55 0.00", "Ga -1.27 3.57 2.18", "Ga 3.79 -0.01 -2.19", "Ga -3.79 0.00 2.18", "Ga 3.79 -0.01 2.19", "Ga -1.27 3.57 -2.18", "Ga 1.27 -3.57 2.19", "Ga 1.27 -3.57 -2.19", "Ga -3.79 0.00 -2.18"]}}, "notes_on_the_results": {"doubts": ["In r²SCAN the clean cell would itself take up charge at that Fermi level, so the neutral line isn't the true reference there.", "Our DFT code warned of gap_may_close in HSE06 and the dielectric-dependent r²SCAN hybrid."]}, "run_times": ["r²SCAN relaxation of the host alone in the dipole's cell, with a search for lower electronic states, in our DFT code (576 atoms): 64 s on one H100.", "a search of a defect's sites and shapes, with the learned potential PET-MAD, 2 runs (576 atoms): 187 to 212 s each on 16 vCPUs (AMD EPYC, Intel Xeon).", "r²SCAN relaxation of the defect in the dipole's cell, with a search for lower electronic states, in our DFT code, 21 runs (576 atoms): 144 to 374 s each on one H100.", "relaxations with a learned potential, and not DFT, 8 runs (576 atoms): 4 to 12 s each on one shared H100.", "r²SCAN relaxation of the host after the guest has left, in the dipole's cell, with a search for lower electronic states, in our DFT code, 5 runs (576 atoms): 69 to 114 s each on one H100.", "HSE06 single point of the defect in the dipole's cell, with a search for lower electronic states, in our DFT code, 3 runs (576 atoms): 342 to 483 s each on one H100.", "HSE06 single point of the host alone in the dipole's cell, with a search for lower electronic states, in our DFT code (576 atoms): 132 s on one H100.", "HSE06 single point of the defect in the dipole's cell, with a search for lower electronic states, in our DFT code, which lacked memory, which ended unfinished, 2 runs: 3,496 to 7,817 s each on 32 vCPUs (AMD EPYC).", "HSE06 single point of the defect in the dipole's cell, with no search for lower electronic states, in our DFT code, 2 runs (576 atoms): 136 to 402 s each on one H100.", "HSE06 single point of the defect in the dipole's cell, at another total spin and with no search for lower electronic states, in our DFT code, 3 runs (576 atoms): 56 to 158 s each on one H100.", "r²SCAN relaxation of carriers that the clean core traps, in the dipole's cell, with a search for lower electronic states, in our DFT code, 2 runs (576 atoms): 67 to 74 s each on one H100.", "HSE06 single point of carriers that the clean core traps, in the dipole's cell, with a search for lower electronic states, in our DFT code (576 atoms): 142 s on one H100.", "dielectric-dependent r²SCAN hybrid single point of the defect in the dipole's cell, with a search for lower electronic states, in our DFT code (576 atoms): 395 s on one H100.", "dielectric-dependent r²SCAN hybrid single point of the host alone in the dipole's cell, with a search for lower electronic states, in our DFT code (576 atoms): 180 s on one H100.", "r²SCAN relaxation of the host alone in the perfect supercell, with a search for lower electronic states, in our DFT code (576 atoms): 57 s on one H100.", "r²SCAN relaxation of the defect in the perfect supercell, with a search for lower electronic states, in our DFT code, 6 runs (576 atoms): 127 to 769 s each on one H100.", "HSE06 single point of the defect in the perfect supercell, with a search for lower electronic states, in our DFT code, which lacked memory, which ended unfinished, 2 runs: 2,020 to 3,289 s each on 32 vCPUs (AMD EPYC).", "HSE06 single point of the defect in the perfect supercell, with no search for lower electronic states, in our DFT code, 2 runs (576 atoms): 38 to 203 s each on one H100.", "HSE06 single point of the defect in the perfect supercell, at another total spin and with no search for lower electronic states, in our DFT code, 2 runs (576 atoms): 79 to 176 s each on one H100.", "HSE06 single point of the host alone in the perfect supercell, with a search for lower electronic states, in our DFT code (576 atoms): 136 s on one H100.", "HSE06 single point of the defect in the perfect supercell, with a search for lower electronic states, in our DFT code (576 atoms): 196 s on one H100.", "dielectric-dependent r²SCAN hybrid single point of the defect in the perfect supercell, with a search for lower electronic states, in our DFT code (576 atoms): 571 s on one H100.", "dielectric-dependent r²SCAN hybrid single point of the host alone in the perfect supercell, with a search for lower electronic states, in our DFT code (576 atoms): 161 s on one H100."]}